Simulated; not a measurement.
{"formula": "FrCaBr3", "space_group": "Pm-3m", "property": "refractive index and optical absorption", "method": {"name": "r²SCAN+rVV10 by independent particles, moved to HSE06's gap, without excitons, local fields, phonons or spin–orbit coupling", "program": "dft", "known_error": "In our tests on 54 crystals with direct gaps over 1.2 eV, it missed the refractive index measured below the gap by 3% on average, while Abbe numbers were about a quarter too high, and absorption near the edge was often only half the measured."}, "notes": ["The onsets rest on HSE06's gap, which is too narrow in such halides, and leave out excitons, which lower a real edge and so take back part of that error. In our tests on five, that gap lay from 1.5 eV under the measured edge of absorption to 0.3 above it.", "The remaining notes are on the crystal's structure and ground state.", "Nearly all the compounds of Fr from which the hull is built are copies of like elements' compounds, so a missing competing phase is likelier than usual.", "The gap of a halide in r²SCAN+rVV10 is typically 25 to 35% too narrow, by our tests."], "caution": "Some of these results are doubtful; see the notes after them.", "values": {"refractive_index_at_long_wavelengths": 1.76, "electronic_permittivity": 3.1, "refractive_index_at_589_nm": 1.79, "abbe_number": 35, "onset_of_direct_absorption_at_1_per_μm_eV": 5.76, "onset_above_band_gap_eV": 0.23, "onset_of_direct_absorption_at_10_per_μm_eV": 6.19, "direct_absorption_at_589_nm_per_μm": 0, "efficiency_of_an_ideal_solar_cell_0.5_μm_thick_by_direct_absorption_percent": 0.0}, "structure": {"cell": {"a": 5.674}, "sites": [["Fr", "1a", 0, 0, 0], ["Ca", "1b", 0.5, 0.5, 0.5], ["Br", "3c", 0, 0.5, 0.5]], "relaxed_in": "r²SCAN+rVV10", "starting_structure": "a guess, made by putting other elements into another crystal's structure, with its cell estimated from like compounds, by learned potentials and a fit to DFT's volumes"}, "ground_state": {"method": "r²SCAN+rVV10", "program": "dft", "energy_above_hull_meV_per_atom": 0, "magnetic_order": "none"}, "notes_on_the_results": {"notes": ["Every transition is moved up by 0.53 eV, which makes the least direct gap 5.74 eV, as in HSE06. The band gap in HSE06 is 5.52 eV, and without phonons nothing is absorbed between the two.", "The transition across r²SCAN+rVV10's least direct gap, at Γ, is allowed: its Kane energy 2|p|²/m is 9.40 eV, as a mean over polarisations. That is summed over the 3 transitions within about 0.03 eV of the lowest.", "Up to 13 eV, the mean ε₂, smoothed by 0.1 eV, has peaks of 5.1 at 7.2 eV and 5.3 at 9.0 eV.", "Spin–orbit coupling, which is left out, narrows the least direct gap by 0.23 eV, and may move the onsets by as much."]}, "run_times": {"this_property": ["HSE06 single point (5 atoms, 32 k-points): 6 s on 16 vCPUs (Intel Xeon).", "r²SCAN+rVV10 single point with independent-particle optics, 2 runs (5 atoms, 5×5×5 k-mesh): 14 s (1 k-point for the optics, 23 empty bands) and 78 s (37 empty bands, k·p interpolation between the k-points) on 4 vCPUs (Intel Xeon).", "Together these used 7.7 vCPU-minutes."]}}